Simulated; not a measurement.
{"formula": "C23H24Cl2CoN5O2P", "space_group": "P1", "property": "Bader charges", "method": {"name": "r²SCAN+rVV10, with Bader's analysis of the density", "program": "our DFT code", "known_error": "In our tests on over 100 crystals, our DFT code's and VASP's mean charges of an element differed by 0.01 e in the median, and by about 0.3 e at most, in perchlorates, where our DFT code's match a calculation with all the electrons."}, "notes": ["Sites are numbered by element in the order of the structure's list, and are given only where an element's atoms differ by 0.05 e or more.", "A Bader charge is not an oxidation state: in a salt it's usually smaller, and in an alloy it also counts how the atoms share the space.", "Our own script averages the atoms' charges, and gives any maximum of the density on a bond between two like atoms of a non-metal or metalloid to those atoms.", "The remaining notes are on the crystal's structure and ground state.", "Without a U, the gap in r²SCAN+rVV10 of a compound with moments on an open d shell can be several times too narrow.", "r²SCAN+rVV10 can choose the wrong magnetic order, or give one to a crystal that really has none."], "caution": "The crystal's structure or ground state is in some doubt; see the notes after the results.", "structure": {"cell": {"a": 7.634, "b": 8.444, "c": 10.607, "alpha": 103.53, "beta": 110.77, "gamma": 102.3}, "sites": [["N", "1a", 0, 0, 0], ["N", "1a", 0.0084, 0.5778, 0.6308], ["N", "1a", 0.3229, 0.5823, 0.7736], ["N", "1a", 0.6337, 0.4152, 0.5289], ["N", "1a", 0.6891, 0.5704, 0.513], ["H", "1a", 0.0113, 0.0767, 0.8268], ["H", "1a", -0.0384, 0.6582, 0.2094], ["H", "1a", 0.0723, 0.1351, 0.2137], ["H", "1a", 0.1043, 0.2664, 0.1092], ["H", "1a", 0.217, 1.019, 0.9236], ["H", "1a", 0.2252, 0.9969, 0.5746], ["H", "1a", 0.2744, 0.1561, 0.166], ["H", "1a", 0.2458, 0.9269, 0.3626], ["H", "1a", 0.2144, 0.4929, 0.3968], ["H", "1a", 0.358, 0.2488, 0.4852], ["H", "1a", 0.4485, 0.8629, 0.7136], ["H", "1a", 0.4741, 0.6421, 0.813], ["H", "1a", 0.4668, 0.2931, 0.7652], ["H", "1a", 0.4459, 0.5061, 0.1687], ["H", "1a", 0.5077, 0.8322, 0.0687], ["H", "1a", 0.517, 1.014, 0.2922], ["H", "1a", 0.5481, 0.7472, 0.4459], ["H", "1a", 0.694, 0.1488, 0.8758], ["H", "1a", 0.6739, 0.3567, 0.2786], ["H", "1a", 0.7922, 0.178, 0.1353], ["H", "1a", 0.8191, 0.9068, 0.0861], ["H", "1a", 0.8602, 0.8641, 0.477], ["H", "1a", 0.9836, 0.8567, 0.8071], ["H", "1a", 0.956, 0.4729, 0.9876], ["Co", "1a", 0.8424, 0.3052, 0.5982], ["C", "1a", 0.0563, 0.9878, 0.8818], ["C", "1a", 0.0772, 0.5919, 0.0542], ["C", "1a", 0.0813, 0.6962, 0.1787], ["C", "1a", 0.1189, 0.1473, 0.1294], ["C", "1a", 0.1637, 0.8783, 0.5895], ["C", "1a", 0.2049, 0.6556, 0.6887], ["C", "1a", 0.2313, 0.6404, 0.015], ["C", "1a", 0.2393, 0.8472, 0.2638], ["C", "1a", 0.2892, 0.8055, 0.6679], ["C", "1a", 0.3878, 0.7946, 0.0993], ["C", "1a", 0.3661, 0.4949, 0.4371], ["C", "1a", 0.3924, 0.8974, 0.2241], ["C", "1a", 0.4406, 0.4091, 0.9597], ["C", "1a", 0.4378, 0.3689, 0.4827], ["C", "1a", 0.5113, 0.3081, 0.8776], ["C", "1a", 0.5006, 0.4284, 0.1048], ["C", "1a", 0.5306, 0.6224, 0.4585], ["C", "1a", 0.6391, 0.2255, 0.9405], ["C", "1a", 0.6275, 0.3448, 0.1667], ["C", "1a", 0.6949, 0.2427, 0.0843], ["C", "1a", 0.8397, 0.8836, -0.0136], ["C", "1a", 0.8918, 0.6544, 0.559], ["C", "1a", 0.9591, 0.8038, 0.5332], ["P", "1a", 0.2465, 0.487, 0.8745], ["O", "1a", 0.0509, 0.3443, 0.7897], ["O", "1a", 0.7249, 0.761, 0.876], ["Cl", "1a", 0.6333, 0.0664, 0.5994], ["Cl", "1a", 0.943, 0.1959, 0.4257]], "relaxed_in": "r²SCAN+rVV10", "starting_structure": "a measured one from the Crystallography Open Database"}, "values": {"mean_charges_e": {"N": -1.21, "H": 0.1, "Co": 1.3, "C": 0.14, "P": 3.39, "O": -1.38, "Cl": -0.71}, "charges_of_unlike_sites_e": {"N1": -1.31, "N2": -1.33, "N3": -1.65, "N4": -0.81, "N5": -0.93, "H1": 0.09, "H2": 0.06, "H3": 0.06, "H4": 0.03, "H5": 0.03, "H6": 0.09, "H7": 0.04, "H8": 0.07, "H9": 0.11, "H10": 0.13, "H11": 0.11, "H12": 0.53, "H13": 0.08, "H14": 0.07, "H15": 0.05, "H16": 0.09, "H17": 0.17, "H18": 0.09, "H19": 0.07, "H20": 0.07, "H21": 0.05, "H22": 0.12, "H23": 0.06, "H24": 0.09, "C1": 0.31, "C2": -0.03, "C3": -0.04, "C4": 0.34, "C5": -0.01, "C6": 1.01, "C7": -0.73, "C8": -0.04, "C9": 0.0, "C10": -0.05, "C11": 0.01, "C12": -0.03, "C13": -0.74, "C14": 0.5, "C15": -0.03, "C16": -0.04, "C17": 0.37, "C18": -0.04, "C19": -0.04, "C20": -0.05, "C21": 1.52, "C22": 0.94, "C23": 0.02, "O1": -1.5, "O2": -1.25}, "mean_basin_volumes_Å3": {"N": 12.5, "H": 6.2, "Co": 11.3, "C": 10.8, "P": 4.3, "O": 18.6, "Cl": 33.2}}, "ground_state": {"method": "r²SCAN+rVV10", "program": "our DFT code", "energy_above_hull_meV_per_atom": 217, "magnetic_order": "ferromagnetic", "kind_of_order_is_decided_in_this_method": false}, "notes_on_the_results": {"notes": ["The remaining notes are on the crystal's structure and ground state.", "Its volume ends 5% smaller than in the measured structure from which it began. The calculation leaves out thermal and zero-point expansion.", "The magnetic order is undecided, since the lowest states are too close to rank with confidence. The spins lie 7.6 Å or more apart and hardly couple, so they would be paramagnetic at all but the lowest temperatures."]}, "run_times": {"this_property": ["Our DFT code, r²SCAN+rVV10 single point with Bader charges (58 atoms, 80 k-points, spin-polarised): 7.7 min on 16 vCPUs (AMD EPYC)."]}}